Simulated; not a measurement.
{"formula": "P2TeS6", "space_group": "R3", "property": "point defect", "of": {"defect": "Cl on S's site", "site": ["S", "9b", -0.0084, 0.3126, 0.9712]}, "method": {"name": "DD-RSH-CAM supercell at one k-point, with the atoms held where r²SCAN+rVV10 left them after a search in PBEsol, and corrected for its size", "program": "VASP 6.6.1, with our DFT code for the band gap and the permittivities, and pydefect 0.10.1 for the correction", "known_error": "Seventeen donors' levels were 0.19 eV from measured ones on average, but the six deeper than 0.1 eV were 0.4 off and the worst 1.7."}, "notes": ["Charges from +3 to −1 were calculated, in a supercell of 54 atoms whose images lie 11.4 Å apart. There, at one mean-value k-point, away from Γ, VASP relaxed 16 defect structures with PBEsol, and then, with r²SCAN+rVV10, the best at each charge that the defect held. A relaxation stops, often at its first step in the second functional, once it is predicted to gain under 4 meV more in the first or 8 meV in the second, and that gain is counted. One that runs out of steps may have up to 50 meV left. The size correction (after Kumagai and Oba) uses a static permittivity of 6 to 32 by axis. Of two sites it is on the one that is lowest at a charge of +1, by 0.01 eV in PBEsol. Its other charges were started only there, and on another site its levels may differ.", "Only the nearest neighbours are listed, so longer bonds may be left out.", "The remaining notes are on the crystal's structure and ground state.", "The gap in r²SCAN+rVV10 is typically 20 to 30% too narrow, by our tests.", "With spin–orbit coupling a gap in r²SCAN+rVV10 is usually too narrow, so it needn't be nearer the real one than the gap without."], "caution": "Some of these results are doubtful; see the notes after them.", "values": {"host_band_gap_eV": 2.2, "stable_charges": [1, 0, -1], "transition_levels": [{"charges": "+1/0", "above_valence_band_eV": 1.26, "below_conduction_band_eV": 0.95}, {"charges": "0/-1", "above_valence_band_eV": 1.44, "below_conduction_band_eV": 0.77}]}, "structure": {"cell": {"a": 6.141, "c": 19.541}, "sites": [["P", "3a", 0, 0, 0], ["P", "3a", 0, 0, 0.1136], ["Te", "3a", 0, 0, 0.3896], ["S", "9b", 0, 0.6828, 0.1427], ["S", "9b", -0.0084, 0.3126, 0.9712]], "relaxed_in": "r²SCAN+rVV10", "starting_structure": "a guess, made by putting other elements into another crystal's structure, and relaxing or resizing it with learned potentials"}, "ground_state": {"method": "r²SCAN+rVV10", "program": "our DFT code", "energy_above_hull_meV_per_atom": 0, "magnetic_order": "none"}, "notes_on_the_results": {"notes": ["VASP then ran DD-RSH-CAM on three of the defect's structures and on the perfect cell, with the atoms held. Those are the states that were stable in r²SCAN or might become so, and the hybrid hasn't tested any other charge. The valence-band top is the perfect cell's highest level, moved by r²SCAN's step from its k-point to the true top, and the gap of 2.2 eV is DD-RSH-CAM's by our DFT code. These values leave out spin–orbit coupling, which narrows the ground state's gap by 0.17 eV. DD-RSH-CAM's share of exact exchange falls from 100% at short range to 13% at long range, which is the inverse of the crystal's electronic permittivity, and is half way between at 0.4 Å.", "As the Fermi level rises through the gap, the defect's charge goes from +1 to 0, then −1. (+1/0) lies 1.26 eV above the valence-band top and 0.95 eV below the conduction-band bottom. (0/−1) lies 1.44 eV above the valence-band top and 0.77 eV below the conduction-band bottom.", "Counting from the valence-band top, the study from r²SCAN+rVV10's energies, in HSE06's gap of 2.0 eV, has (+1/0) at 1.09 eV; (0/−1) at 1.27 eV. That puts (+1/0) 0.90 eV and (0/−1) 0.72 eV below HSE06's conduction-band bottom.", "At a charge of +1, it has 1 P at 2.07 Å, where S had 1 P at 2.03 Å, and lies 0.3 Å off the site. At a charge of 0, with one unpaired electron and 85% of the atoms' spin on one Te and one S, it has 1 P at 2.03 Å, where S had 1 P at 2.03 Å, and lies 0.5 Å off the site. At a charge of −1, it has 1 Te at 2.44 Å and 1 P at 2.91 Å, where S had 1 P at 2.03 Å, and lies 0.7 Å off the site.", "The charge 0 is stable by only 0.09 eV, which is within this method's error, so it may not be stable at all."]}, "run_times": {"this_property": ["Our DFT code, r²SCAN DFPT permittivity and Born charges with their ground state (9 atoms, 81 k-points, further k-points of its own for the field's response): 10 s on 16 vCPUs (AMD EPYC).", "Our DFT code, RPA@r²SCAN dielectric matrix at one q-point with its ground state (9 atoms, 4 k-points, 887 empty bands, 150 eV screening cutoff): 15 s on 16 vCPUs (Intel Xeon).", "Our DFT code, DD-RSH-CAM single point (9 atoms, 4×4×4 k-mesh): 38 s on 16 vCPUs (Intel Xeon).", "Our DFT code, DD-RSH-CAM's screened stand-in single point with band energies (9 atoms, 4×4×4 k-mesh, bands at 3 k-points): 52 s on 16 vCPUs (AMD EPYC).", "Our DFT code, r²SCAN single point, 2 runs (9 atoms): 8 s (4×4×4 k-mesh) and 14 s (200 k-points) on 4 vCPUs (AMD EPYC).", "Our DFT code, r²SCAN single point with band energies, 3 runs (9 atoms, 4×4×4 k-mesh): from 30 s (bands at 30 k-points) to 37 s (bands at 49 k-points) on 4 vCPUs (Intel Xeon), summing to 1.7 min.", "Our DFT code, HSE06 single point with band energies (9 atoms, 4×4×4 k-mesh, bands at 3 k-points): 92 s on 16 vCPUs (AMD EPYC).", "Our DFT code, r²SCAN single point with band energies (9 atoms, 98 k-points, bands at 4 k-points): 6 s on 4 vCPUs (AMD EPYC).", "Our DFT code, r²SCAN DFPT Γ-point phonons, permittivity and Born charges with their ground state (9 atoms, 81 k-points, further k-points of its own for the field's response): 22 s on 16 vCPUs (AMD EPYC).", "pydefect, finite-size charge corrections, 17 runs: 2 to 3 s each on 4 vCPUs (AMD EPYC), summing to 41 s.", "Its runs, timed or not, include those on the perfect crystal, and the semilocal search for the defect's structures."]}}